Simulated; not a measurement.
{"formula": "KLi2AsSe4", "space_group": "I-42m", "property": "point defect", "of": {"defect": "As on Li's site"}, "method": {"name": "DD-RSH-CAM supercell at one k-point, with the atoms held where r²SCAN+rVV10 left them after a search in PBEsol, and corrected for its size", "program": "VASP 6.6.1, with our DFT code for the band gap and the permittivities, and pydefect 0.10.1 for the correction"}, "notes": ["Charges from +4 to 0 were calculated, in a supercell of 48 atoms whose images lie 10.9 Å apart. There, at one mean-value k-point, away from Γ, VASP relaxed 18 defect structures with PBEsol, and then, with r²SCAN+rVV10, the best at each charge that the defect held. A relaxation stops, often at its first step in the second functional, once it is predicted to gain under 4 meV more in the first or 8 meV in the second, and that gain is counted. One that runs out of steps may have up to 50 meV left. The size correction (after Kumagai and Oba) uses a static permittivity of 7.4 to 8.5 by axis.", "Only the nearest neighbours are listed, so longer bonds may be left out.", "The remaining notes are on the crystal's structure and ground state.", "The gap in r²SCAN+rVV10 is typically 20 to 30% too narrow, by our tests."], "caution": "Some of these results are doubtful; see the notes after them.", "structure": {"cell": {"a": 6.912, "c": 8.443}, "sites": [["K", "2a", 0, 0, 0], ["Li", "4d", 0, 0.5, 0.25], ["As", "2b", 0, 0, 0.5], ["Se", "8i", 0.1954, 0.1954, 0.343]], "relaxed_in": "r²SCAN+rVV10", "starting_structure": "a calculated one from the Alexandria database"}, "values": {"host_band_gap_eV": 2.51, "stable_charges": [2, 1, 0], "further_charges_may_be_stable": true, "transition_levels": [{"charges": "+2/+1", "above_valence_band_eV": 1.21, "below_conduction_band_eV": 1.3}, {"charges": "+1/0", "above_valence_band_eV": 1.7, "below_conduction_band_eV": 0.81}]}, "ground_state": {"method": "r²SCAN+rVV10", "program": "our DFT code", "energy_above_hull_meV_per_atom": 0, "magnetic_order": "none"}, "notes_on_the_results": {"notes": ["VASP then ran DD-RSH-CAM on three of the defect's structures and on the perfect cell, with the atoms held. Those are the states that were stable in r²SCAN or might become so, and the hybrid hasn't tested any other charge. The valence-band top is the perfect cell's highest level, moved by r²SCAN's step from its k-point to the true top, and the gap of 2.5 eV is DD-RSH-CAM's by our DFT code. DD-RSH-CAM's share of exact exchange falls from 100% at short range to 20% at long range, which is the inverse of the crystal's electronic permittivity, and is half way between at 0.4 Å.", "As the Fermi level rises through the gap, the defect's charge goes from +2 to +1, then 0. (+2/+1) lies 1.21 eV above the valence-band top and 1.30 eV below the conduction-band bottom. (+1/0) lies 1.70 eV above the valence-band top and 0.81 eV below the conduction-band bottom. No negative state was found to be stable in the gap.", "Counting from the valence-band top, the study from r²SCAN+rVV10's energies, in HSE06's gap of 1.8 eV, has (+2/+1) at 0.79 eV; (+1/0) at 1.00 eV. That puts (+2/+1) 1.01 eV and (+1/0) 0.80 eV below HSE06's conduction-band bottom.", "At a charge of +2, it has 4 Se at 2.50 to 2.69 Å, where Li had 4 Se at 2.62 Å, and lies 0.6 Å off the site. At a charge of +1, with one unpaired electron and 65% of the atoms' spin on one As, it has 3 Se at 2.47 to 2.75 Å, where Li had 4 Se at 2.62 Å (of which 1 Se is now 3.03 Å away), and lies 0.5 Å off the site. At a charge of 0, it has 2 Se at 2.33 to 2.55 Å, where Li had 4 Se at 2.62 Å (of which 2 Se are now 2.88 to 3.18 Å away), and lies 0.5 Å off the site.", "No run was made at a negative charge, since the search stops where PBEsol shows no level of the defect's own for more electrons, so such a state isn't ruled out."], "on_the_method": {"known_error": "This sort of defect wasn't checked systematically, but donors' levels deeper than 0.1 eV were 0.4 eV from measured ones on average, and anion vacancies' 0.2 eV."}}, "run_times": {"this_property": ["Our DFT code, r²SCAN DFPT permittivity and Born charges with their ground state (8 atoms, 5×5×5 k-mesh, further k-points of its own for the field's response): 9 s on 16 vCPUs (AMD EPYC).", "Our DFT code, RPA@r²SCAN dielectric matrix at one q-point with its ground state (8 atoms, 4 k-points, 841 empty bands, 150 eV screening cutoff): 22 s on 16 vCPUs (Intel Xeon).", "Our DFT code, DD-RSH-CAM single point (8 atoms, 5×5×5 k-mesh): 31 s on 16 vCPUs (AMD EPYC).", "Our DFT code, DD-RSH-CAM's screened stand-in single point with band energies (8 atoms, 5×5×5 k-mesh, bands at 1 k-point): 34 s on 16 vCPUs (AMD EPYC).", "Our DFT code, r²SCAN single point, 2 runs (8 atoms): 10 s (75 k-points) and 16 s (192 k-points) on 4 vCPUs (Intel Xeon).", "Our DFT code, r²SCAN single point with band energies, 3 runs (8 atoms): from 10 s (75 k-points, bands at 10 k-points) to 20 s (75 k-points, bands at 59 k-points) on 4 vCPUs (Intel Xeon), summing to 47 s.", "Our DFT code, HSE06 single point with band energies (8 atoms, 5×5×5 k-mesh, bands at 1 k-point): 72 s on 16 vCPUs (Intel Xeon).", "Our DFT code, r²SCAN DFPT Γ-point phonons, permittivity and Born charges with their ground state (8 atoms, 5×5×5 k-mesh, further k-points of its own for the field's response): 17 s on 16 vCPUs (AMD EPYC).", "pydefect, finite-size charge corrections, 17 runs: 1 to 2 s each on 4 vCPUs, summing to 33 s.", "Its runs, timed or not, include those on the perfect crystal, and the semilocal search for the defect's structures."]}}